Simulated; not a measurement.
{"formula": "Cu2FeInS4", "space_group": "I-42m", "property": "magnetic ground state among collinear orders", "method": {"name": "r²SCAN", "program": "dft", "known_error": "On insulators without a U in our tests, it told rightly whether a magnet has a net moment or is an antiferromagnet in 124 of 135, missed measured ordered moments by 0.4 μB on average, and gave an order to 9 of 22 that really have none. Its competing phases and elements may have used one too. Put on one zero, their energies agreed within 0.13 meV per atom in nine of ten, but about one magnetic run in fifty ended in another state."}, "notes": ["The moments are spins alone, and a site's is that within a sphere whose radius is about 0.4 of its atom's shortest bond."], "caution": "Some of these results are doubtful; see the notes after them.", "values": {"magnetic_order": "antiferromagnetic", "kind_of_order_is_decided_in_this_method": true, "net_moment_μB_per_formula_unit": 0.0, "site_moments_μB": {"Cu": [0.07, -0.07], "Fe": [3.5, -3.5], "S": [0.09, -0.09]}, "list_of_orders": [{"order": "the ground state's order (spins opposed in half of the Fe–Fe pairs at 5.43 Å and half at 6.58 Å)", "energy_meV_per_magnetic_atom": -57}, {"order": "spins opposed in none of the Fe–Fe pairs at 5.43 Å and all at 6.58 Å", "energy_meV_per_magnetic_atom": -50}, {"order": "spins opposed in all of the Fe–Fe pairs at 5.43 Å and half at 6.58 Å", "energy_meV_per_magnetic_atom": -41}, {"order": "parallel spins", "energy_meV_per_magnetic_atom": 0}]}, "structure": {"cell": {"a": 5.418, "c": 10.717}, "sites": [["Cu", "4d", 0, 0.5, 0.25], ["Fe", "2a", 0, 0, 0], ["In", "2b", 0, 0, 0.5], ["S", "8i", 0.234, 0.234, 0.1324]], "relaxed_in": "r²SCAN", "starting_structure": "a calculated one from the Alexandria database"}, "ground_state": {"method": "r²SCAN", "program": "dft", "energy_above_hull_meV_per_atom": 21}, "notes_on_the_results": {"notes": ["By their coarse meshes of k-points, the list's energies can be several meV off.", "Spins are opposed in half of the Fe–Fe pairs at 5.42 Å and in half at 6.59 Å. The spins form alternating (101) layers, 4.8 Å apart.", "This is the lowest state found from five collinear starts. The list's distances and energies, per Fe, are from rougher runs with fewer k-points, on the structure relaxed from parallel spins. With the two compared states relaxed and with the full k-points, this state lies 59 meV per Fe below parallel spins. The list leaves out the state without moments, which lies at +1858. In the list, the states at −50 and 0 are metals.", "By our own fit to the orders' energies, the couplings compete. So a non-collinear order, which this search leaves out, is likely to be lower.", "Without a U, the gap in r²SCAN of a compound with moments on an open d shell can be several times too narrow."]}}